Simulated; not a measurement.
{"formula": "GeO", "space_group": "I4/m", "property": "spin–orbit splittings at the band edges", "method": {"name": "r²SCAN with spin–orbit coupling", "program": "dft", "known_error": "In our tests on 11 semiconductors with no atom heavier than tellurium, r²SCAN's split-off energies were typically 5% under the measured ones (in Carrier and Wei, arXiv:cond-mat/0403409), while its gaps are usually too narrow, and its spin splittings have had only one test against measurement (Sakano et al., arXiv:1205.3005)."}, "notes": ["The bands, and so the gap, were made self-consistent with spin–orbit coupling, with no atom moved.", "The crystal has an inversion, which with time reversal keeps every level twofold, so no band's spins are split.", "Coordinates of k are in the reciprocal axes of the conventional cell.", "The remaining notes are on the crystal's structure and ground state.", "The gap in r²SCAN+rVV10 is typically 20 to 30% too narrow, by our tests."], "caution": "The crystal's structure or ground state is in some doubt; see the notes after the results.", "structure": {"cell": {"a": 9.623, "c": 2.933}, "sites": [["Ge", "8h", 0.0499, 0.2706, 0], ["O", "8h", 0.123, 0.6274, 0]], "relaxed_in": "r²SCAN+rVV10", "starting_structure": "a calculated one from the Alexandria database"}, "values": {"r²SCAN_gap_without_the_coupling_eV": 1.83, "r²SCAN_gap_with_the_coupling_eV": 1.83, "valence_top_at": "near k = (0, 0, 0.42)", "conduction_bottom_at": "zone-boundary point k = (0.5, 0, 0.5)", "valence_spin_splitting_meV": 0, "valence_spin_splitting_coefficient_α_eV_Å": 0, "conduction_spin_splitting_meV": 0, "conduction_spin_splitting_coefficient_α_eV_Å": 0}, "ground_state": {"method": "r²SCAN+rVV10", "program": "dft", "energy_above_hull_meV_per_atom": 242, "magnetic_order": "none"}, "notes_on_the_results": {"notes": ["Without the coupling, neither edge is a threefold level that lies clear of the other bands, so no split-off energy is given.", "The remaining notes are on the crystal's structure and ground state.", "Another structure of this formula, one built by analogy with a form of PbO, in space group Pca2_1, whose strongest bonds, judged by their lengths, form layers, lies 72 meV per atom below the crystal."]}, "run_times": {"this_property": ["r²SCAN single point, 2 runs (8 atoms): 4 s (81 k-points) and 7 s (324 k-points) on 4 vCPUs (AMD EPYC).", "r²SCAN single point with band energies, 3 runs (8 atoms, 81 k-points): from 6 s (bands at 52 k-points) to 9 s (bands at 83 k-points) on 4 vCPUs (AMD EPYC), summing to 21 s.", "r²SCAN+SOC single point with band energies (8 atoms, 81 k-points, with a search for the band edges over many further k-points): 6 s on 16 vCPUs (AMD EPYC).", "Together these used 3.7 vCPU-minutes."]}}